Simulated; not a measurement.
{"formula": "Ca2Pt3InGe4", "space_group": "P-4m2", "property": "optical response and colour of a metal", "method": {"name": "r²SCAN", "program": "dft", "known_error": "In our tests on 21 metals, its reflectance near 633 nm missed the measured one by 4 percentage points in the median, but by 19 to 28 in copper, TiN and AuAl₂, and in an earlier test by 38 in VN."}, "notes": ["The spectrum is that of independent particles, without local fields or spin–orbit coupling. The free electrons' damping isn't calculated, but taken as 0.1 eV. The transitions between bands are smeared by 0.1 eV, and their lifetimes, which would smooth peaks and dips, are left out.", "A reflectance is a flat surface's at normal incidence, and the colour is that of its mirror reflection in daylight. They and ε are means over polarisations. The film is free-standing and has that mean ε, and the sunlight is AM1.5G. The sphere is far smaller than the wavelength, and a value for a range is a mean over photon energy.", "The lowest plasmon is taken as the first energy at which ε₁ rises through zero with an ε₂ under 2, or under 5 if that zero is sharp. The strongest peak of energy loss can lie far higher. Over 8 eV ε₁ often grazes zero, so the plasmon can be many eV wide, and another zero could have counted. Its energy hasn't been tested against measurement."], "values": {"unscreened_plasma_energy_of_free_electrons_eV": 5.08, "least_unscreened_plasma_energy_over_polarisations_eV": 4.31, "polarisation_of_plasmon_and_onset": "across c", "lowest_plasmon_eV": 13.99, "interband_onset_eV": null, "reflectance_percent": {"450 nm": 42, "550 nm": 46, "633 nm": 50, "650 nm": 52}, "permittivity_at_633_nm": {"ε1": -3.0, "ε2": 11}, "interband_ε2": {"0.5 eV": 58, "0.75 eV": 39, "1 eV": 22, "1.25 eV": 15, "1.5 eV": 15, "2 eV": 11, "3 eV": 11, "5 eV": 7.0}, "plasmonic_quality_−ε1/ε2_at_633_nm": 0.27, "colour_CIELAB": {"L*": 73, "a*": 2, "b*": 3, "C*": 4}, "sunlight_absorbed_by_an_opaque_piece_percent": 41, "daylight_through_a_10_nm_film_percent": 37, "width_of_hyperbolic_range_eV": 0.0, "absorption_of_a_small_sphere_in_water_um2_per_um3": {"400 to 700 nm": 21, "700 to 1350 nm": 7.4}, "mean_interband_ε2_from_800_to_2500_nm": 27}, "structure": {"cell": {"a": 4.28, "c": 10.721}, "sites": [["Ca", "2g", 0, 0.5, 0.2581], ["Pt", "1a", 0, 0, 0], ["Pt", "2g", 0, 0.5, 0.6205], ["In", "1b", 0.5, 0.5, 0], ["Ge", "1c", 0.5, 0.5, 0.5], ["Ge", "1d", 0, 0, 0.5], ["Ge", "2g", 0, 0.5, 0.8482]], "relaxed_in": "r²SCAN", "starting_structure": "a calculated one from the Alexandria database"}, "ground_state": {"method": "r²SCAN", "program": "dft", "energy_above_hull_meV_per_atom": 64, "magnetic_order": "none"}, "notes_on_the_results": {"notes": ["The free electrons' plasma energy is 5.08 eV (5.4 across c and 4.3 along c). The plasmon is given for light polarised across c, where the crystal conducts best. That polarisation's ε₁ first rises through zero at 2.09 eV, but with an ε₂ of 10 that is too damped to count as a plasmon. The lowest zero that is sharp, or has little loss, is the plasmon at 13.99 eV.", "For light polarised across c, the ε₂ of the transitions between bands is already over 1 at 0.3 eV, the lowest energy that is looked at, so no onset is given. A clear window, in which it stays under 1 just above the plasmon, is looked for only where the plasmon lies under 5 eV.", "At 633 nm, depending on the polarisation, it reflects 47% across c and 56% along c, a contrast of 9 points.", "The absorption of a small sphere of it in water has no strong, clear peak between 0.5 and 5 eV, but rises to 59 μm² per μm³ by 5 eV. The sphere's plasmon needs ε₁ near −3.5 and a small ε₂.", "From 4.70 eV to 6.43 eV, ε₁ is negative for one polarisation and positive for another, and that is the widest of several such stretches. But to count as hyperbolic it has to be larger in size than ε₂ in both, and no such range is 0.05 eV wide. Within that stretch it comes nearest at 5.80 eV, where ε is 1.3 + 6.7i across c and −1.9 + 5.4i along c."]}, "run_times": {"this_property": ["r²SCAN single point with independent-particle optics (10 atoms, 294 k-points, 147-point k-mesh for the optics, 156 bands, k·p interpolation between the k-points): 99 s on 4 vCPUs (AMD EPYC)."]}}